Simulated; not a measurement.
{"step": "AlH3(N(CH3)3)* → AlH2(N(CH3)3)* + H*", "covered_by": "Br*, 9 in the cell, or 7.7 a nm²", "face": "Al₃Sc(111)", "about": "Part of a network of reactions for the thermal atomic layer deposition of Al3Sc on itself. The slab was cut from the crystal at rev-vdW-DF2's lattice (a = 4.094 Å), and is 7.3 Å thick, with its lowest 50% of atoms held and Al and Sc outermost. In rev-vdW-DF2 it had the lowest surface energy of 9 endings of 5 low-index faces that aren't polar, each in its smallest cell, at chemical potentials midway between those of the film's equilibria with its two neighbouring solids. In rev-vdW-DF2's tests of this slab with Cl, CO and an adatom, a finer k-mesh than the energies' moved an energy of adsorption by up to 0.03 eV (2.3%), a wider cell (where the site was the same) by 0.04 eV (2.8%), and more held layers by 0.11 eV (7.6%), where the percentages are of those energies' mean size.", "method": "Plane-wave PAW DFT in our DFT code. rev-vdW-DF2 made the structures and vibrations, from starts that learned potentials proposed, and r²SCAN+rVV10, optB88-vdW and RPBE are single points on those structures. optB88-vdW is close kin to rev-vdW-DF2, so their agreement shows little. RPBE has no dispersion, so it binds large fragments too weakly, to the slab and to each other. A star marks what is adsorbed. Energies are electronic, with no zero-point energy unless they say so. PET-MAD ran with D3 dispersion. The slab is Al48Sc16, with its lowest 32 atoms held, in a cell of 1.16 nm² by 30 Å, with a dipole correction. Its k-mesh is 2×2 shifted for structures and 3×3 shifted for energies, which are extrapolated from a Gaussian smearing of 0.2 eV. Each energy had a search for lower electronic states. rev-vdW-DF2's also tested for a magnet, and the other methods have spin only where it found one. In a bond or a structure the slab's atoms are marked (s) and the layer's (l), and z is from the slab's highest atom under the layer alone. Atoms count as bonded within 1.22 times the sum of their covalent radii plus 0.1 Å, and hollows of different stacking aren't told apart. Wavenumbers are with the slab held still, so by the reduced mass the stretch of a bond to one of its atoms is too low, by up to about half where that atom is much the lighter. The layer is held still too, so the stretch of a heavy atom's bond to one of its light atoms can be several times too low. The layer's copies are spectators, and whatever the equation names is added to them. Every structure has that same count, which stay whole on the slab but are arranged anew, and its energy is taken against the layer alone, as its own search arranged it, which needn't be the lowest way. What is added can squeeze the spectators into the rest of a small cell, which can cost more than on a wide face at this coverage. Only a metal atom that is added, bare or in a complex, may bond to spectators, and not if one of its ligands is their like. Any other bond to one counts as another species, and so as another step. Whether such a layer would form, or last at a process's temperature, isn't tested here. Each reactant and product is at its lowest found, in a cell of its own with the whole layer. But AlH3(N(CH3)3)* was sought by landing the free molecule, so a lower form may lie behind a barrier. A path may pass through such a form, and the values still count from the given one.", "the_layer_alone_in_rev-vdW-DF2": {"copies_by_their_bonds": {"Br to 1 Al and 1 Sc": 6, "Br to 2 Al and 1 Sc": 3}}, "search": "The learned potential PET-MAD began 18 scans and 40 guesses with the bonds half made, tried tops in 80 further arrangements of the spectators, and refined the lowest.", "known_errors": ["Against 15 barriers of small molecules on Ru, Rh, Ir and NiAl, derived from measurements (three are those of functionals that match molecular beams, one of them RPBE), the mean absolute error was 0.41 eV (46% of the mean size) in rev-vdW-DF2, 0.50 (55%) in r²SCAN+rVV10, 0.35 (39%) in optB88-vdW and 0.16 (18%) in RPBE. On average rev-vdW-DF2 put the 7 from the gas 0.56 eV (77%) too low, the 5 splittings on the surface 0.29 eV (31%) too low and the 3 recombinations 0.28 eV (22%) too high. In rev-vdW-DF2, 29 differences between them of over 0.2 eV (0.87 on average) were 58% off, and 86% had the right sign. So rev-vdW-DF2 missed our pass mark (0.2 eV and 25%, with differences under 50% off and 85% right in sign). RPBE met it. Trends between faces are barely tested. No measured case had a halogen, a precursor or a large ligand, or was on Mo or a silicide.", "In all 26 whole reactions that were checked against tabulated enthalpies (of metal halides, carbonyls and RuO₄), all four methods put the way from the gaseous precursor to the film too far uphill, by a mean 1.6 to 1.9 eV a molecule (47% to 57% of the mean size). Their spread doesn't show this error, and how it's shared among the steps is unknown.", "That check is of clean faces. Among spectators only two values were checked, water's binding among O on Ru and CO's barrier to burning among O on Rh (with 0.44 of a layer, against the measured 0.5), and the mean absolute error was 0.18 eV (20% of the mean size) in rev-vdW-DF2, 0.33 (37%) in r²SCAN+rVV10, 0.18 (21%) in optB88-vdW and 0.27 (30%) in RPBE. These are too few for a pass.", "A lower arrangement may exist. A fragment that is no step's reactant has seldom had such a start.", "Of 161 random states and tops on covered faces, a search twice as long from another seed found one lower by over 0.1 eV for 29 (18%), by 1.12 eV at most, and only a higher one for 25. It found one for 1 of the 2 that had none.", "In 14 random cases with no spin in the narrower cells, VASP's r²SCAN+rVV10 gave the saddles' heights over their two ends within 0.008 eV of this program's on average (1.0% of their mean size), and 0.04 eV at worst."], "outcome": "Its barrier is unknown, which doesn't show that the step is slow. At the top that was found, a spectator had reacted or been pushed off, or an atom of the slab had left its site. That may mean that the layer leaves it no room or reacts with it, or only that the search failed.", "notes": ["On the clean face's lowest proposed path DFT found no saddle, as it only falls towards the products, so there is no top to compare.", "AlH3(N(CH3)3)* is bound differently on the clean face (Al to 2 Al and 1 Sc; H to 1 Sc; H to 1 Al), so the two faces' values are of unlike states."], "doubts": ["Some of these results are doubtful; see the notes after them."], "notes_on_the_results": {"doubts": ["In rev-vdW-DF2 1 of 5 starts of AlH3(N(CH3)3)* didn't stay as they were. The lowest of those became AlH2(N(CH3)3)* + H*, 0.67 eV below the given state, which may be short-lived.", "On PET-MAD 15 of 56 starts of AlH3(N(CH3)3)* broke up, so it may split where it reaches the slab, as most of those starts put it in a ready hole in the layer. Its state is only the lowest that stayed whole.", "In rev-vdW-DF2 2 of 5 starts of AlH3(N(CH3)3)* on the clean face didn't stay as they were. The lowest of those became AlH2(N(CH3)3)* + H*, 0.21 eV below the given state, which may be short-lived.", "On PET-MAD 14 of 112 starts of AlH3(N(CH3)3)* on the clean face broke up, so it may split as it lands. Its state is only the lowest that stayed whole."]}, "run_times": ["a search for a fragment's layers with the learned potential PET-MAD (80 atoms): 1,519 s on 16 vCPUs (AMD EPYC).", "anneals by molecular dynamics, and relaxations with a learned potential, and not DFT (73 atoms): 122 s on one shared H100.", "relaxations with a learned potential, and not DFT (73 atoms): 1 s on one shared H100.", "rev-vdW-DF2 relaxation of a slab in our DFT code, 4 runs (73 atoms): 44 to 77 s each on 16 vCPUs (AMD EPYC).", "rev-vdW-DF2 single point on a slab in our DFT code, with a search for lower electronic states, 4 runs (73 to 90 atoms): 17 to 206 s each on 16 vCPUs (AMD EPYC).", "a search for a fragment's poses with the learned potential PET-MAD (81 atoms): 1,122 s on 16 vCPUs (AMD EPYC).", "a search for a step's saddles with the learned potential PET-MAD, 2 runs (81 to 90 atoms): 568 to 1,538 s each on 16 vCPUs (AMD EPYC, Intel Xeon).", "a search for a fragment's poses among spectators with the learned potential PET-MAD (90 atoms): 873 s on 16 vCPUs (AMD EPYC).", "rev-vdW-DF2 search for a saddle and its ends in our DFT code, with the learned potential PET-MAD choosing the steps (90 atoms): 1,042 s on 16 vCPUs (AMD EPYC).", "r²SCAN+rVV10 single point on a slab in our DFT code, with a search for lower electronic states, 2 runs (73 to 90 atoms): 93 to 118 s each on 16 vCPUs (AMD EPYC).", "optB88-vdW single point on a slab in our DFT code, with a search for lower electronic states, 2 runs (73 to 90 atoms): 28 to 30 s each on 16 vCPUs (AMD EPYC).", "RPBE single point on a slab in our DFT code, with a search for lower electronic states, 2 runs (73 to 90 atoms): 20 to 79 s each on 16 vCPUs (AMD EPYC, Intel Xeon).", "rev-vdW-DF2 force constants of an adsorbate by finite differences in our DFT code, 3 runs (90 atoms): 350 to 769 s each on 16 vCPUs (AMD EPYC, Intel Xeon)."]}